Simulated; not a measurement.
{"formula": "C17H11N2O4Re", "space_group": "P-1", "property": "electric field gradients and quadrupole couplings", "method": {"name": "r²SCAN+rVV10", "program": "dft", "known_error": "In our tests on 74 crystals, 83 quadrupole couplings of various elements lay typically 10% from the measured ones, and within 25% four times in five, though small ones can be far off."}, "notes": ["The gradients are for atoms at rest. Vzz is the tensor's principal value of largest size. A coupling is the size of eQVzz/h, for the isotope's tabulated quadrupole moment Q (Stone, IAEA, INDC(NDS)-0833, 2021). A site's number counts its element's sites in the structure's order. The gradients are calculated with harder PAW data than usual, which can change the gradients at elements other than Re by about a tenth.", "Spin–orbit coupling is left out, which can move the gradients at and beside Re. In our tests it moved some heavy elements' by next to nothing, and Bi's in Bi₂Se₃ by over half.", "Our tests had no ²H, and no ¹⁴N in a molecule. Where water or a CH₃, NH₃ or NH₄ group turns, a measured coupling is an average, and can be far smaller.", "The remaining notes are on the crystal's structure and ground state.", "In a crystal of molecules, the gap in r²SCAN+rVV10 was typically 35 to 45% narrower than by G₀W₀ in our tests."], "caution": "Some of these results are doubtful; see the notes after them.", "values": {"sites": {"N1": {"Vzz_1e21_V_per_m2": -4.94, "asymmetry": 0.04, "isotope": "14N", "quadrupole_coupling_size_MHz": 2.44, "highest_NQR_line_MHz": 1.86}, "N2": {"Vzz_1e21_V_per_m2": -5.6, "asymmetry": 0.19, "isotope": "14N", "quadrupole_coupling_size_MHz": 2.77, "highest_NQR_line_MHz": 2.21}, "H1": {"Vzz_1e21_V_per_m2": 2.76, "asymmetry": 0.04, "isotope": "2H", "quadrupole_coupling_size_MHz": 0.191, "highest_NQR_line_MHz": 0.145}, "H2": {"Vzz_1e21_V_per_m2": 2.83, "asymmetry": 0.09, "isotope": "2H", "quadrupole_coupling_size_MHz": 0.196, "highest_NQR_line_MHz": 0.151}, "H3": {"Vzz_1e21_V_per_m2": 2.72, "asymmetry": 0.08, "isotope": "2H", "quadrupole_coupling_size_MHz": 0.188, "highest_NQR_line_MHz": 0.145}, "H4": {"Vzz_1e21_V_per_m2": 2.75, "asymmetry": 0.05, "isotope": "2H", "quadrupole_coupling_size_MHz": 0.19, "highest_NQR_line_MHz": 0.145}, "H5": {"Vzz_1e21_V_per_m2": 2.75, "asymmetry": 0.05, "isotope": "2H", "quadrupole_coupling_size_MHz": 0.19, "highest_NQR_line_MHz": 0.145}, "H6": {"Vzz_1e21_V_per_m2": 2.72, "asymmetry": 0.09, "isotope": "2H", "quadrupole_coupling_size_MHz": 0.188, "highest_NQR_line_MHz": 0.145}, "H7": {"Vzz_1e21_V_per_m2": 2.63, "asymmetry": 0.06, "isotope": "2H", "quadrupole_coupling_size_MHz": 0.182, "highest_NQR_line_MHz": 0.139}, "H8": {"Vzz_1e21_V_per_m2": 2.73, "asymmetry": 0.08, "isotope": "2H", "quadrupole_coupling_size_MHz": 0.188, "highest_NQR_line_MHz": 0.145}, "H9": {"Vzz_1e21_V_per_m2": 2.81, "asymmetry": 0.05, "isotope": "2H", "quadrupole_coupling_size_MHz": 0.194, "highest_NQR_line_MHz": 0.148}, "H10": {"Vzz_1e21_V_per_m2": 2.87, "asymmetry": 0.08, "isotope": "2H", "quadrupole_coupling_size_MHz": 0.198, "highest_NQR_line_MHz": 0.152}, "H11": {"Vzz_1e21_V_per_m2": 2.82, "asymmetry": 0.07, "isotope": "2H", "quadrupole_coupling_size_MHz": 0.195, "highest_NQR_line_MHz": 0.15}, "Re": {"Vzz_1e21_V_per_m2": -6.15, "asymmetry": 0.57, "Vzz_axis": "at 52° to its shortest bond (to C)", "isotope": "187Re", "quadrupole_coupling_size_MHz": 288, "highest_NQR_line_MHz": 81.9}, "C1": {"Vzz_1e21_V_per_m2": 3.41, "asymmetry": 0.26}, "C2": {"Vzz_1e21_V_per_m2": 4.69, "asymmetry": 0.02}, "C3": {"Vzz_1e21_V_per_m2": -7.1, "asymmetry": 0.03}, "C4": {"Vzz_1e21_V_per_m2": 3.64, "asymmetry": 0.79}, "C5": {"Vzz_1e21_V_per_m2": -2.56, "asymmetry": 0.58}, "C6": {"Vzz_1e21_V_per_m2": 3.81, "asymmetry": 0.05}, "C7": {"Vzz_1e21_V_per_m2": 2.55, "asymmetry": 0.37}, "C8": {"Vzz_1e21_V_per_m2": 4.33, "asymmetry": 0.17}, "C9": {"Vzz_1e21_V_per_m2": 3.44, "asymmetry": 0.65}, "C10": {"Vzz_1e21_V_per_m2": 3.8, "asymmetry": 0.06}, "C11": {"Vzz_1e21_V_per_m2": -7.19, "asymmetry": 0.03}, "C12": {"Vzz_1e21_V_per_m2": 3.58, "asymmetry": 0.77}, "C13": {"Vzz_1e21_V_per_m2": 3.48, "asymmetry": 0.19}, "C14": {"Vzz_1e21_V_per_m2": -3.31, "asymmetry": 0.76}, "C15": {"Vzz_1e21_V_per_m2": 3.98, "asymmetry": 0.13}, "C16": {"Vzz_1e21_V_per_m2": -7.27, "asymmetry": 0.03}, "C17": {"Vzz_1e21_V_per_m2": 2.78, "asymmetry": 0.07}, "O1": {"Vzz_1e21_V_per_m2": -0.69, "asymmetry": 0.77, "isotope": "17O", "quadrupole_coupling_size_MHz": 0.43, "highest_NQR_line_MHz": 0.118}, "O2": {"Vzz_1e21_V_per_m2": 0.52, "asymmetry": 0.97, "isotope": "17O", "quadrupole_coupling_size_MHz": 0.325, "highest_NQR_line_MHz": 0.086}, "O3": {"Vzz_1e21_V_per_m2": 13.1, "asymmetry": 0.19, "isotope": "17O", "quadrupole_coupling_size_MHz": 8.14, "highest_NQR_line_MHz": 2.42}, "O4": {"Vzz_1e21_V_per_m2": -0.54, "asymmetry": 0.41, "isotope": "17O", "quadrupole_coupling_size_MHz": 0.335, "highest_NQR_line_MHz": 0.097}}}, "structure": {"cell": {"a": 6.918, "b": 9.167, "c": 12.251, "alpha": 87.1, "beta": 81.72, "gamma": 77.07}, "sites": [["N", "2i", -0.0008, 0.3322, 0.1756], ["N", "2i", 0.1138, 0.7446, 0.5947], ["H", "2i", 0.0258, 0.3869, 0.6723], ["H", "2i", 0.0646, 0.1714, 0.9216], ["H", "2i", 0.1789, 0.135, 0.3756], ["H", "2i", 0.2796, 0.2136, 0.5447], ["H", "2i", 0.2701, 0.6433, 0.055], ["H", "2i", 0.2712, 0.1837, 0.1448], ["H", "2i", 0.3209, 0.5262, 0.3773], ["H", "2i", 0.3978, 0.6182, 0.5515], ["H", "2i", 0.4279, 0.1238, 0.8504], ["H", "2i", 0.4565, 0.3781, 0.0716], ["H", "2i", 0.4184, 0.6761, 0.2363], ["Re", "2i", 0.1877, 0.8188, 0.7508], ["C", "2i", 0.0141, 0.4062, 0.8778], ["C", "2i", 0.0136, 0.6495, 0.4026], ["C", "2i", 0.0224, 0.0065, 0.2442], ["C", "2i", 0.0724, 0.2099, 0.4321], ["C", "2i", 0.1056, 0.5231, 0.8312], ["C", "2i", 0.1278, 0.2545, 0.5269], ["C", "2i", 0.1332, 0.2605, 0.8846], ["C", "2i", 0.1941, 0.5557, 0.0873], ["C", "2i", 0.1939, 0.3001, 0.1398], ["C", "2i", 0.206, 0.6017, 0.4299], ["C", "2i", 0.2475, 0.8719, 0.8884], ["C", "2i", 0.2505, 0.6521, 0.5259], ["C", "2i", 0.2969, 0.4103, 0.0967], ["C", "2i", 0.3126, 0.4952, 0.7877], ["C", "2i", 0.3341, 0.2349, 0.8442], ["C", "2i", 0.3729, 0.9289, 0.6757], ["C", "2i", 0.4239, 0.3492, 0.7952], ["O", "2i", 0.1579, 0.905, 0.24], ["O", "2i", 0.2838, 0.9052, 0.9722], ["O", "2i", 0.3881, 0.6075, 0.743], ["O", "2i", 0.4871, 0.9943, 0.6305]], "relaxed_in": "r²SCAN+rVV10", "starting_structure": "a measured one from the Crystallography Open Database"}, "ground_state": {"method": "r²SCAN+rVV10", "program": "dft", "energy_above_hull_meV_per_atom": 207, "magnetic_order": "none"}, "notes_on_the_results": {"notes": ["By Löwdin's projections, Re's d orbitals hold 5.76 electrons, and dxy + dx²−y² − (dxz + dyz)/2 − dz² is +0.09, with z along the axis of Vzz. These counts move charge from anions to cations, so they compare only between sites with like neighbours, and to about 0.03 electron. A positive imbalance makes Vzz more positive, but uneven p orbitals, which aren't counted, often outweigh it.", "Where the asymmetry is near 1, Vzz's sign and axis say little.", "The remaining notes are on the crystal's structure and ground state.", "Its volume ends 6% smaller than in the measured structure from which it began. The calculation leaves out thermal and zero-point expansion."]}, "run_times": {"this_property": ["r²SCAN+rVV10 single point with electric field gradients (70 atoms, 60 k-points, 800 eV cutoff): 2.4 min on 16 vCPUs (Intel Xeon).", "r²SCAN+rVV10 single point (70 atoms, 60 k-points): 33 s on 16 vCPUs (AMD EPYC).", "Together these used 47 vCPU-minutes."]}}